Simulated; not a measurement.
{"formula": "AuOCl", "space_group": "R-3", "property": "electronic permittivity and Born charges", "method": {"name": "HSE06 perturbation theory, with the ions held, on the structure from r²SCAN", "program": "dft", "known_error": "In our tests of HSE06 on 19 crystals without moments, the electronic permittivity was typically 2% from the measured one, and at worst 35% too low."}, "notes": ["The indices and the reflectance, at normal incidence, hold well below the gap and above the vibrations, and the polarisability is by Clausius and Mossotti's relation. A single permittivity is a mean over directions, and the single index and the reflectance follow from the mean electronic permittivity. The principal indices are listed lowest first, and the birefringence is their spread.", "Tensors have x along a and y in the plane of a and b, and a Born tensor is that of the atom at its site's listed position, with a row for each direction of the field.", "The structure's stability wasn't tested in HSE06.", "The values leave out spin–orbit coupling.", "The remaining notes are on the crystal's structure and ground state.", "In our tests on compounds of Rh, Ir, Pd, Pt or Au with oxygen or a halogen, the gap in r²SCAN was typically 30 to 50% narrower than HSE06's, which may itself be too wide."], "caution": "Some of these results are doubtful; see the notes after them.", "structure": {"cell": {"a": 13.684, "c": 6.468}, "sites": [["Au", "18f", 0.0588, 0.4698, 0.1733], ["O", "18f", 0.0118, 0.5857, 0.1165], ["Cl", "18f", 0.0681, 0.1822, 0.8009]], "relaxed_in": "r²SCAN", "starting_structure": "a measured one from the Crystallography Open Database"}, "values": {"electronic_permittivity": 4.9, "refractive_index": 2.21, "principal_refractive_indices": [2.157, 2.157, 2.322], "birefringence": 0.166, "reflectance_below_the_gap": 0.143, "electronic_polarisability_Å3_per_formula_unit": 7.86, "electronic_permittivity_tensor": [[4.65, 0, 0], [0, 4.65, 0], [0, 0, 5.39]], "born_charges_e": [{"site": "Au", "mean": 2.22, "tensor": [[2.4, -1.03, 1.41], [-1.06, 1.81, 0.28], [1.44, 0.03, 2.45]]}, {"site": "O", "mean": -1.56, "tensor": [[-1.18, 0.21, -0.98], [0.21, -2.11, -0.28], [-1.04, -0.49, -1.39]]}, {"site": "Cl", "mean": -0.66, "tensor": [[-0.37, 0.03, 0.01], [0.07, -0.55, 0.43], [-0.11, 0.37, -1.06]]}]}, "ground_state": {"method": "r²SCAN", "program": "dft", "energy_above_hull_meV_per_atom": 0, "magnetic_order": "none"}, "notes_on_the_results": {"notes": ["Where the gap without exact exchange is narrow or closed, as it is here, HSE06's electronic permittivity can be far off."]}, "run_times": {"this_property": ["HSE06 single point (18 atoms, 28 k-points): 50 s on 16 vCPUs (Intel Xeon).", "HSE06 DFPT permittivity and Born charges with their ground state (18 atoms, 28 k-points, further k-points of its own for the field's response): 1.9 min on 32 vCPUs (Intel Xeon).", "Together these used 74 vCPU-minutes."]}}